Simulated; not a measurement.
{"material": "amorphous As₂₆Se₇₄", "nominal_atomic_percent": {"As": 26.0, "Se": 74.0}, "how_its_cells_were_made": "A learned potential (a NEP) cooled 6 melts of about 100 atoms (starting temperature 1200 K) at 0.7 K/ps, under 0.3 GPa, and another, PET-MAD, annealed them. VASP, in r²SCAN+rVV10 without spin, then relaxed each glass's atoms and volume at 0 K. The melts were cooled under a load, which was chosen to bring six trial glasses near their measured densities. So fast a quench leaves more disorder than a real glass has, and the composition may really crystallise or unmix.", "cell": "Number 6 of 6. One cell's values scatter about the glass's.", "atoms_in_the_cell": {"As": 26, "Se": 74}, "structure": {"method": "A learned potential's quench, last relaxed in r²SCAN+rVV10 by our DFT code.", "cubic_cell_side_angstrom": 14.336, "positions_angstrom": {"As": [[14.25, 1.21, 4.77], [6.24, 8.89, 2.25], [5.59, 12.83, 11.95], [7.36, 13.45, 8.82], [9.95, 11.85, 0.53], [13.1, 6.68, 0.35], [3.2, 7.88, 5.4], [5.88, 9.82, 10.4], [6.78, 3.52, 12.93], [12.12, 1.0, 10.14], [9.11, 7.14, 1.24], [6.71, 1.43, 1.57], [1.74, 6.98, 8.47], [11.68, 4.31, 12.3], [11.88, 14.1, 2.19], [13.97, 9.52, 12.34], [4.26, 2.54, 7.88], [1.35, 10.55, 6.62], [13.25, 2.64, 0.77], [13.78, 13.0, 11.41], [9.04, 6.94, 11.74], [7.12, 5.03, 1.9], [9.67, 13.64, 11.85], [10.7, 1.12, 6.05], [0.72, 10.84, 2.94], [1.79, 7.5, 1.94]], "Se": [[4.35, 3.51, 5.68], [3.29, 5.35, 13.5], [8.64, 9.0, 2.7], [9.78, 13.43, 5.12], [7.47, 11.41, 11.39], [3.16, 10.82, 2.89], [8.16, 2.83, 11.07], [11.03, 2.49, 4.1], [4.03, 11.18, 11.13], [8.69, 6.78, 5.17], [7.41, 4.13, 9.22], [4.15, 12.89, 7.4], [12.93, 0.36, 6.62], [5.24, 7.25, 6.52], [6.03, 6.9, 0.77], [10.55, 13.57, 9.58], [13.74, 0.28, 0.7], [10.95, 11.73, 12.65], [1.94, 0.57, 5.98], [13.55, 11.86, 9.29], [0.44, 8.52, 3.63], [12.23, 4.44, 9.94], [8.57, 4.25, 0.09], [3.71, 1.45, 4.7], [12.0, 8.35, 5.87], [6.69, 12.25, 2.24], [0.9, 3.65, 1.68], [3.51, 11.32, 5.76], [7.3, 0.99, 7.2], [14.01, 8.15, 9.07], [11.3, 6.48, 1.97], [2.84, 14.31, 12.47], [6.32, 10.64, 0.5], [8.78, 8.26, 8.23], [6.18, 11.69, 7.68], [9.14, 8.49, 13.57], [0.01, 11.84, 4.98], [3.47, 8.51, 8.51], [14.04, 4.68, 3.41], [9.53, 8.94, 10.42], [9.41, 4.94, 6.52], [0.39, 3.5, 5.34], [11.19, 1.1, 12.38], [11.39, 10.45, 6.58], [9.01, 10.25, 7.11], [1.26, 0.22, 10.77], [1.59, 6.23, 6.28], [2.58, 1.74, 13.97], [9.84, 14.27, 0.85], [6.73, 1.17, 13.49], [3.47, 6.53, 3.4], [0.79, 11.56, 12.85], [5.08, 4.34, 9.28], [6.49, 6.28, 4.61], [13.41, 9.07, 0.32], [12.32, 7.11, 7.88], [5.58, 0.1, 10.07], [1.91, 3.13, 8.38], [13.78, 3.19, 12.81], [7.55, 14.29, 5.14], [1.5, 12.06, 8.49], [1.14, 6.2, 12.73], [1.85, 4.92, 9.86], [3.44, 3.35, 12.37], [6.66, 6.6, 11.33], [10.89, 2.76, 9.02], [5.09, 13.98, 2.04], [1.79, 8.4, 12.07], [12.25, 6.66, 12.43], [11.93, 11.71, 1.94], [5.27, 3.38, 1.75], [11.43, 4.34, 5.56], [2.87, 9.45, 0.97], [5.51, 8.4, 12.3]]}}, "density": {"method": "The volume that VASP's r²SCAN+rVV10 gave after the learned potential's quench.", "known_error": "It was about 4% under the measured density in 32 chalcogenide glasses and films.", "g_per_cm3": 4.39}, "thermal_conductivity": {"method": "Calculated by the harmonic theory of Allen and Feldman, in r²SCAN+rVV10 without spin, by our plane-wave PAW DFT code. That relaxed the cell's atoms again at its volume, to 0.003 eV/Å, and found its force constants by perturbation theory, at 300 eV and Γ. They were interpolated to 4×4×4 wavevectors, with the long-ranged forces of the Born charges. A mode's diffusivity sums its couplings to the others by the heat flux, and we gave that sum's delta function a Gaussian's standard deviation of 0.36 meV, which is four spacings of the lower half of the modes. The modes have Bose–Einstein statistics, and the structure is frozen at every temperature. Anharmonicity, the long free paths of sound waves, any electrons' heat and a film's interfaces are left out.", "known_error": "It usually reads low, and it failed its check on changes. For about 35 chalcogenide glasses and films at room temperature, it gave a median of about 0.75 of the measured value, and 0.6 to 1.15 for eight in ten. Most bulk selenides read about 0.7, as did Ge₂Sb₂Te₅, the best-measured film, while one laboratory's films and two Te-rich glasses mostly read high. It followed the changes among bulk Ge–Ga–Se glasses, but among like tellurides it did worse than assuming none. Other temperatures are unchecked, and many such glasses soften or crystallise below 600 K.", "cautions": ["Some of these results are doubtful; see the notes after them."], "at_300_k_w_per_m_k": 0.148, "along_x_y_and_z_at_300_k_w_per_m_k": [0.139, 0.182, 0.121], "by_temperature_w_per_m_k": {"100 K": 0.134, "150 K": 0.141, "200 K": 0.145, "250 K": 0.147, "300 K": 0.148, "400 K": 0.149, "500 K": 0.149, "600 K": 0.149}, "notes_on_the_results": {"cautions": ["In this cell, some interpolated modes away from Γ are imaginary, and are left out."]}}, "dielectric_response": {"method": "Perturbation theory in r²SCAN+rVV10 by our DFT code, on one shifted k-point, with the ions' part from the harmonic modes at Γ. One soft mode can dominate that part in a cell.", "known_error": "These weren't checked against measurements, and defect levels in a quenched cell's gap can inflate them. In 99 chalcogenide cells the electronic constant was a median 6% above that of a method in VASP, and the static one 9%.", "electronic_dielectric_constant": 8.24, "static_dielectric_constant": 11.2, "mean_born_charges_e": {"As": 1.78, "Se": -0.63}}, "run_times": ["r²SCAN+rVV10 relaxation, perturbation theory with a field and Allen–Feldman sums in our DFT code (100 atoms): 1,225 s on 16 vCPUs (AMD EPYC)."]}